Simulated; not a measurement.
{"formula": "TaVSe3", "space_group": "C2/m", "property": "one free layer's structure and bands, and the energy to peel it off the crystal", "method": {"name": "r²SCAN+rVV10, with HSE06 for the gap that is marked so", "program": "dft", "known_error": "Layers with moments or a Hubbard U are all but untested against measurement, and in our tests of r²SCAN+rVV10 on others its exfoliation energies lay within the wide scatter of measurements for three crystals and 35% under the one measurement for a fourth, the gaps of 11 monolayers were on average a fifth narrower than tunnelling spectra give on a substrate (which itself narrows them), and the ionisation energies of three dichalcogenides were within 0.15 eV of the usual values on a substrate, so that with the narrow gaps their affinities came out 0.4 to 0.6 eV too large, while wide-gap BN's ionisation energy was 1.5 eV too small. Those tests were all without HSE06."}, "notes": ["Here k is in the reciprocal vectors of the layer's cell.", "The layer's other figures leave out spin–orbit coupling.", "The free layer keeps the order of spins that it has within the crystal, and no other was tried.", "The shortest contact between the crystal's layers is Se–Se.", "The layer was relaxed with about 14 Å of vacuum between its images, keeping its symmetry, and wasn't tested for distortions or unstable vibrations. Its cell is converged to about 0.3% by its stress, with any steps made between relaxations in fixed cells.", "The space group and the ground state are the bulk crystal's, as are the sizes of the errors in the later notes, though their warnings about the method hold for the layer too."], "caution": "Some of these results are doubtful; see the notes after them.", "values": {"exfoliation_energy_meV_per_Å2": 22.1, "exfoliation_energy_meV_per_atom": 70, "layer_band_gap_eV": 0.15, "layer_gap_is_direct": null, "layer_least_direct_gap_eV": 0.23, "layer_least_direct_gap_at": "k = (0, 0.5)", "layer_band_gap_hse06_eV": 0.32, "layer_band_gap_with_spin_orbit_eV": 0.1, "layer_ionisation_energy_eV": 5.08, "layer_electron_affinity_eV": 4.94, "layer_magnetic_order": "antiferromagnetic", "layer_thickness_between_outermost_nuclei_Å": 4.56, "layer_strain_when_freed_percent": 0.0, "layer_spacing_in_the_crystal_Å": 6.64, "shortest_contact_between_layers_Å": 3.6}, "structure": {"free_layer": {"layer_group_in_its_standard_setting": "c2/m11", "cell": {"a": 3.259, "b": 9.857, "gamma": 99.51}, "columns": ["element", "x", "y", "height_Å", "moment_within_its_sphere_μB"], "atoms": [["Ta", 0.9274, 0.8548, -0.224, -0.04], ["Ta", 0.0726, 0.1452, 0.224, 0.04], ["V", 0.3041, 0.6082, -0.661, 0.69], ["V", 0.6959, 0.3918, 0.661, -0.69], ["Se", 0.8491, 0.6982, -2.278, -0.05], ["Se", 0.5128, 0.0255, -1.579, 0.0], ["Se", 0.1807, 0.3614, -1.209, 0.03], ["Se", 0.8193, 0.6386, 1.209, -0.03], ["Se", 0.4872, 0.9745, 1.579, 0.0], ["Se", 0.1509, 0.3018, 2.278, 0.05]], "relaxed_in": "r²SCAN+rVV10"}, "bulk_crystal": {"cell": {"a": 13.273, "b": 3.259, "c": 11.716, "beta": 123.93}, "sites": [["Ta", "4i", 0.089, 0, 0.1452], ["V", "4i", 0.255, 0, 0.608], ["Se", "4i", 0.0898, 0, 0.3628], ["Se", "4i", 0.3211, 0, 0.3004], ["Se", "4i", 0.3942, 0, 0.0264]], "relaxed_in": "r²SCAN+rVV10", "starting_structure": "a calculated one from the Open Quantum Materials Database"}}, "ground_state": {"method": "r²SCAN+rVV10", "program": "dft", "energy_above_hull_meV_per_atom": 150, "magnetic_order": "antiferromagnetic"}, "notes_on_the_results": {"notes": ["Those differ slightly, which adds to the error of any difference between the runs, and can by itself fail a check.", "The layer's gap comes out indirect, with its valence top at k = (0, 0.5) and its conduction bottom at a point near k = (0.22, 0.38), but by under 0.1 eV, too little for the method to settle.", "In HSE06, by the DFT code, at the same positions and without spin–orbit coupling, the layer's gap is 0.32 eV. The crystal's gap in HSE06 is 0.20 eV.", "In the DFT code's r²SCAN+rVV10, the layer's gap is 0.10 eV with spin–orbit coupling and 0.15 eV without. The gaps alone don't show whether it has inverted the bands. The run with the coupling was started with the spins along the layer's normal.", "r²SCAN can give a metal moments that the real one lacks, so the layer's may be false, and so may the gap that it has with them.", "The remaining notes are on the crystal's structure and ground state.", "DFT often gives a metal weak moments that the real one lacks, so this one's may not be real.", "The ground state's bands, in r²SCAN+rVV10, touch or overlap only slightly, and that functional can close a real gap."]}, "run_times": {"this_property": ["r²SCAN+rVV10 single point, 10 runs (spin-polarised): from 21 s (10 atoms, 40 k-points, cell with vacuum) to 10 min (20 atoms, 510 k-points) on 16 vCPUs (AMD EPYC), summing to 41 min.", "r²SCAN+rVV10 relaxation in a fixed cell, 3 runs (10 atoms, 102 k-points, spin-polarised, cell with vacuum): from 51 s to 73 s (both of those: 5 steps) on 16 vCPUs (AMD EPYC), summing to 3.2 min.", "r²SCAN+rVV10 single point with band energies, 5 runs (10 atoms, spin-polarised): from 16 s (20 k-points, bands at 12 k-points) to 53 s (40 k-points, bands at 89 k-points, cell with vacuum) on 16 vCPUs (AMD EPYC), summing to 3.0 min.", "HSE06 single point with band energies, 7 runs (spin-polarised): from 68 s (10 atoms, 20 k-points, bands at 4 k-points) to 91 s (20 atoms, 40 k-points, bands at 6 k-points) on 32 vCPUs (AMD EPYC), summing to 9.1 min.", "PBEsol+U single point, 7 runs (spin-polarised): from 13 s to 20 s (both of those: 10 atoms, 12 k-points, cell with vacuum) on 4 vCPUs (AMD EPYC), summing to 2.0 min.", "PBEsol+U search for the lowest filling of the orbitals, 2 runs (spin-polarised, light settings): 1.9 min (10 atoms, 12 k-points, cell with vacuum) and 4.8 min (20 atoms, 10 k-points) on 4 vCPUs (AMD EPYC).", "PBEsol+U single point, 3 runs (20 atoms, 10 k-points, spin-polarised): 39 to 53 s each on 4 vCPUs (AMD EPYC), summing to 2.3 min.", "r²SCAN+rVV10+SOC single point with band energies, 2 runs (10 atoms, 20 k-points): 35 s (bands at 12 k-points) and 69 s (with a search for the band edges over many further k-points) on 16 vCPUs (AMD EPYC).", "Together these used 19 vCPU-hours."]}}